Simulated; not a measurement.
{"formula": "IrSbSe4", "space_group": "C2/m", "property": "surface energy and band edges", "of": {"face": "(1 0 0)", "termination": "Se, with Se at 0.14 Å and IrSb at 1.48 Å beneath it as cut"}, "method": {"name": "r²SCAN+rVV10 on a slab, with HSE06 for the band edges that are marked so", "program": "dft", "known_error": "In our tests on ten faces, ionisation energies were on average 0.4 eV off in HSE06 and 0.8 in r²SCAN, and up to 1.1 and 1.7 too low (MgO), and seven faces' affinities 0.3 and 0.4 eV off on average, and up to 0.9 and 1.2; the surface energy is untested."}, "notes": ["Layers, chains or molecules can stay where the learned potential left them, with forces under the limit, so the outer atoms' moves are unsure.", "The cut breaks no bond between nearest neighbours.", "The slab is bare and stoichiometric. A learned potential (PET-OMat) chose its cut and starting positions, from which r²SCAN+rVV10 relaxed it, with its middle held. A reconstruction may have been missed.", "The values leave out spin–orbit coupling.", "The remaining notes are on the crystal's structure and ground state.", "Without spin–orbit coupling, a narrow gap in r²SCAN+rVV10 of a compound of Sb, Te, Hg or Tl can be too wide as well as too narrow."], "structure": {"cell": {"a": 13.192, "b": 3.764, "c": 6.516, "beta": 117.69}, "sites": [["Ir", "2a", 0, 0, 0], ["Sb", "2d", 0, 0.5, 0.5], ["Se", "4i", 0.1271, 0, 0.8128], ["Se", "4i", 0.3846, 0, 0.742]], "relaxed_in": "r²SCAN+rVV10", "starting_structure": "a calculated one from the Alexandria database", "slab": {"atoms": 24, "thickness_A": 23.4, "surface_cell": {"a": 3.76, "b": 6.52, "gamma": 90.0}}}, "values": {"surface_energy_J_per_m2": 0.16, "cleavage_energy_meV_per_A2": 20.6, "ionisation_energy_eV": 5.49, "electron_affinity_eV": 4.86, "ionisation_energy_hse06_eV": 5.66, "electron_affinity_hse06_eV": 4.68, "gap_at_face_eV": 0.63, "tensile_surface_stress_averaged_over_directions_N_per_m": 0.2, "outer_atoms_move_out_from_slab_middle_A": {"Se": 0.0}}, "ground_state": {"method": "r²SCAN+rVV10", "program": "dft", "energy_above_hull_meV_per_atom": 0, "magnetic_order": "none"}, "notes_on_the_results": {"notes": ["The band edges in HSE06 rest on its gap for the crystal, of 0.98 eV. In our tests on eight semiconductors of Ru or Ir, HSE06's gaps were 0.3 eV wider than measured on average, and r²SCAN's were the nearer in six."]}, "run_times": {"this_property": ["The learned potential PET-OMat, first guess at the structure, which DFT may not use (6 atoms): 11 s on 4 vCPUs (AMD EPYC).", "The learned potential PET-OMat, screening and relaxations of candidate slabs (at most 128 atoms, 14 faces): 2.6 min on 16 vCPUs (AMD EPYC).", "r²SCAN+rVV10 relaxation in a fixed cell, 2 runs (24 k-points, cell with vacuum): 21 s (24 atoms, 2 steps) and 26 s (18 atoms, 5 steps) on 16 vCPUs.", "r²SCAN+rVV10 single point, 3 runs: from 11 s (6 atoms, 240 k-points) to 3.2 min (24 atoms, 40 k-points, cell with vacuum) on 4 vCPUs, summing to 4.0 min.", "r²SCAN+rVV10 single point with band energies (24 atoms, 40 k-points, bands at 26 k-points, cell with vacuum): 32 s on 16 vCPUs (AMD EPYC).", "r²SCAN+rVV10 single point with band energies (6 atoms, 108 k-points, bands at 1 k-point): 10 s on 4 vCPUs (AMD EPYC).", "HSE06 single point with band energies (6 atoms, 108 k-points, bands at 7 k-points): 24 s on 16 vCPUs (AMD EPYC).", "HSE06 single point (6 atoms, 108 k-points): 49 s on 16 vCPUs (Intel Xeon).", "r²SCAN+rVV10 single point (18 atoms, 15 k-points, cell with vacuum): 16 s on 4 vCPUs (AMD EPYC).", "HSE06 single point (18 atoms, 15 k-points, cell with vacuum): 37 s on 16 vCPUs (AMD EPYC).", "r²SCAN+rVV10 single point with band energies (6 atoms, 135 k-points, bands at 1 k-point): 5 s on 4 vCPUs (Intel Xeon 6975P-C).", "Together these used 1.9 vCPU-hours."]}}